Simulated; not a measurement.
{"formula": "Ru2SbAs3", "space_group": "Pm", "property": "Raman spectrum", "method": {"name": "harmonic modes at Γ, from force constants, Born charges and Raman tensors by perturbation theory in r²SCAN, with Placzek's formula for a powder's areas at 532 nm and 300 K, off resonance", "program": "The DFT code, with our own scripts for the modes, their symmetries and their areas", "known_error": "In our tests on 40 insulators, half of 110 measured Raman lines were met within 1.4%, and nine in ten within 7%; the line of largest area was the one that is measured strongest in 8 of 10 crystals (whose spectra we took from memory), and no efficiency was set against a measured one."}, "notes": ["Strongest means of largest area. Widths aren't calculated, and a narrow line may stand taller.", "Only a few kinds of bond are examined in naming a mode's motion, so it may also stretch others.", "Stability away from Γ wasn't calculated.", "The values leave out spin–orbit coupling."], "caution": "Some of these results are doubtful; see the notes after them.", "values": {"lines_allowed_by_symmetry": 15, "strongest_line_cm-1": 225, "strongest_line_percent_of_area": 21, "strongest_line_efficiency_1e-9_per_cm_per_sr": 3200, "total_efficiency_1e-9_per_cm_per_sr": 15000, "lines": [{"frequency_cm-1": 111, "symmetry": "A″", "area_percent_of_strongest": 16, "kinetic_energy_and_motion": "Sb 65%, As 30%"}, {"frequency_cm-1": 138, "symmetry": "A′", "area_percent_of_strongest": 20, "kinetic_energy_and_motion": "As 43%, Sb 37%, Ru 20%"}, {"frequency_cm-1": 141, "symmetry": "A″", "area_percent_of_strongest": 50, "kinetic_energy_and_motion": "As 87%"}, {"frequency_cm-1": 147, "symmetry": "A″", "area_percent_of_strongest": 54, "kinetic_energy_and_motion": "As 94%"}, {"frequency_cm-1": 161, "symmetry": "A′", "area_percent_of_strongest": 10, "kinetic_energy_and_motion": "As 54%, Sb 26%, Ru 20%"}, {"frequency_cm-1": 168, "symmetry": "A″", "area_percent_of_strongest": 2, "kinetic_energy_and_motion": "Ru 83%, As 17%; stretches Ru–As"}, {"frequency_cm-1": 186, "symmetry": "A′", "area_percent_of_strongest": 2, "kinetic_energy_and_motion": "Ru 78%, As 21%; stretches Ru–As"}, {"frequency_cm-1": 208, "symmetry": "A″", "area_percent_of_strongest": 13, "kinetic_energy_and_motion": "Ru 66%, As 31%"}, {"frequency_cm-1": 218, "symmetry": "A′", "area_percent_of_strongest": 46, "kinetic_energy_and_motion": "As 72%, Ru 17%"}, {"frequency_cm-1": 225, "symmetry": "A′", "area_percent_of_strongest": 100, "kinetic_energy_and_motion": "Ru 72%, As 26%"}, {"frequency_cm-1": 226, "symmetry": "A′", "area_percent_of_strongest": 52, "kinetic_energy_and_motion": "As 53%, Sb 37%; stretches Ru–Sb"}, {"frequency_cm-1": 236, "symmetry": "A′", "area_percent_of_strongest": 18, "kinetic_energy_and_motion": "As 48%, Ru 47%; stretches Ru–As"}, {"frequency_cm-1": 260, "symmetry": "A′", "area_percent_of_strongest": 64, "kinetic_energy_and_motion": "As 73%, Sb 20%"}, {"frequency_cm-1": 270, "symmetry": "A′", "area_percent_of_strongest": 22, "kinetic_energy_and_motion": "As 60%, Ru 22%, Sb 18%; stretches Ru–As and Ru–Sb"}, {"frequency_cm-1": 296, "symmetry": "A′", "area_percent_of_strongest": 7, "kinetic_energy_and_motion": "As 66%, Ru 34%; stretches Ru–As"}], "optical_modes_by_where_symmetry_allows_them": {"Raman and infrared": "10A′ + 5A″"}, "mean_electronic_permittivity": 20.89}, "structure": {"cell": {"a": 5.574, "b": 3.062, "c": 6.343, "beta": 91.31}, "sites": [["Ru", "1a", 0, 0, 0], ["Ru", "1b", 0.4808, 0.5, 0.5174], ["Sb", "1a", 0.8241, 0, 0.3741], ["As", "1a", 0.1773, 0, 0.6515], ["As", "1b", 0.3205, 0.5, 0.1421], ["As", "1b", 0.6666, 0.5, 0.8766]], "relaxed_in": "r²SCAN", "starting_structure": "a calculated one from the Open Quantum Materials Database"}, "ground_state": {"method": "r²SCAN", "program": "dft", "energy_above_hull_meV_per_atom": 41, "magnetic_order": "none"}, "notes_on_the_results": {"notes": ["A spectrum might not resolve the strongest and the line at 225.8 cm⁻¹. As one line, they would have an efficiency of 4799 × 10⁻⁹ per cm and steradian, but only vibrations that symmetry makes equal count as one line here.", "In the vibration at 225 cm⁻¹, with the largest move of an atom taken as 0.1 Å, the first-order changes of length include −0.02 to +0.14 Å for Ru–As (2.44 to 2.52 Å long, and changing most at 2.44), −0.10 to −0.06 Å for Ru–Sb (2.59 to 2.63 Å long, and changing most at 2.59) and −0.09 to 0.00 Å for As–As (2.59 to 3.06 Å long, and changing most at 2.59).", "For the three strongest lines, the sites with at least 15% of the kinetic energy are: Ru1 (49%) and Ru2 (23%) in the A′ line at 225 cm⁻¹; As1 (59%) and Sb (20%) in the A′ line at 260 cm⁻¹; As3 (64%) and As2 (22%) in the A″ line at 147 cm⁻¹. An element's sites are numbered in the structure's order.", "With a least direct gap of only 0.72 eV in r²SCAN, the Raman strengths are rough, and in our test a gap of 1.2 eV gave ZnO the wrong strongest line. They grow fast as a gap narrows, so any error in the gap shows in them, and a laser of 2.33 eV that is near the real gap, or above it, gives other strengths, by resonance.", "Polar modes are given at their transverse frequencies, with only the Raman area that is scattered within about 15 cm⁻¹ of those. Their longitudinal and oblique waves scatter at other frequencies, up to 318 cm⁻¹, and are left out of the lines, the total and the shares.", "The remaining notes are on the crystal's structure and ground state.", "In r²SCAN, a gap as narrow as this crystal's is often half the real one, or less."]}, "run_times": {"this_property": ["r²SCAN DFPT Γ-point phonons, permittivity and Born charges with their ground state (6 atoms, 336 k-points, further k-points of its own for the field's response): 33 s on 16 vCPUs (AMD EPYC).", "r²SCAN DFPT Raman tensors and χ⁽²⁾ with their ground state (6 atoms, 128 k-points, 1,530-point k-mesh for the density and further k-points of its own for the field's response): 16 min on 16 vCPUs (Intel Xeon).", "Together these used 4.5 vCPU-hours."]}}